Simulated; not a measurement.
{"formula": "SiS2", "space_group": "I-42d", "property": "doping limits", "method": {"name": "r²SCAN supercells of the charged native defects, at one k-point, corrected for their size, and set against HSE06's band edges", "program": "VASP 6.6.1, with our DFT code for the band edges and the permittivity, and pydefect 0.10.1 for the correction", "known_error": "Where two crystals' limits differed by 0.75 eV or more, the one with the lower value had reached the higher measured carrier density in 26 of 26 p-type pairs, mostly against three oxides, and 36 of 47 n-type ones, and in wide gaps the limits can be too hopeful by 0.7 eV or more."}, "notes": ["A limit is the Fermi level at which the first of these native defects costs nothing, and says nothing of whether a dopant dissolves or is shallow.", "The remaining notes are on the crystal's structure and ground state.", "The measured crystal that matches it was made under high pressure, and may be only metastable at normal pressure.", "A real form can lie above another if it is made at high pressure or temperature. DFT can also misrank two forms, as r²SCAN puts rutile above anatase, and hcp Co above bcc.", "The gap in r²SCAN is typically 20 to 30% too narrow, by our tests."], "caution": "The crystal's structure or ground state is in some doubt; see the notes after the results.", "values": {"host_band_gap_eV": 4.2, "p_type_limit_above_valence_band_eV": -0.09, "n_type_limit_below_conduction_band_eV": -0.1, "growth_for_these_limits": "the best for each doping"}, "structure": {"cell": {"a": 5.553, "c": 8.7}, "sites": [["Si", "4a", 0, 0, 0], ["S", "8d", 0.2177, 0.25, 0.125]], "relaxed_in": "r²SCAN", "starting_structure": "a measured one from the Crystallography Open Database"}, "ground_state": {"method": "r²SCAN", "program": "our DFT code", "energy_above_hull_meV_per_atom": 22, "magnetic_order": "none"}, "notes_on_the_results": {"notes": ["The limits are from vacancies of Si and S; interstitial Si and S; the antisites S on Si and Si on S. Net charges are in brackets, with any spin. With its electrons paired, each is taken at its usual charges. Unpaired electrons are tried where one of those states has a level for them. A listed state needn't be the defect's stable one anywhere in the gap, and at a high charge may include carriers that the host traps beside it. The supercell has 48 atoms, and its images lie 11.1 Å apart. There, at one mean-value k-point, away from Γ, VASP relaxed 19 defect structures with PBEsol, and then, with r²SCAN, each defect's best at each charge that it held. A relaxation stops, often at its first step in the second functional, once it is predicted to gain under 4 meV more in the first or 8 meV in the second, and that gain is counted. One that runs out of steps may have up to 50 meV left. The size correction (after Kumagai and Oba) uses a static permittivity of 6.7 to 7.7 by axis.", "Aligned by the mean electrostatic potential, HSE06's valence-band top lies 0.46 eV below r²SCAN's, and its conduction-band bottom 0.19 eV above r²SCAN's, whose gap is 3.56 eV with the supercell's settings. The chemical potentials are bounded by the crystal's competing phases, calculated in our DFT code with r²SCAN at 0 K. Any lower form of its own formula is ignored.", "p-type limit: −0.09 eV, counted from the valence-band top into the gap, and so inside the band. Only with the Fermi level there would the S vacancy (2+) cost nothing. In a gap this wide, the error in that edge leaves it open whether p-type doping is hindered. This is in the growth that favours p-type doping most, with chemical potentials, counted from the elements at 0 K, of −2.22 eV for Si and 0.00 eV for S, in equilibrium with elemental S.", "In that growth, with the Fermi level at the valence-band top, the formation energies, in the order in which the donors would pin it, are 0.18 eV for the S vacancy (2+), 0.94 eV for interstitial Si (4+), 0.75 eV for S on Si (2+), 1.20 eV for interstitial Si (3+, spin 1/2), 1.47 eV for S on Si (+, spin 1/2) and 2.32 eV for the S vacancy (+, spin 1/2). Around the S vacancy (2+), one Si atom nearby moves 1.3 Å away from the site, and then has 4 S at 2.10 to 2.42 Å, while one other Si atom moves 1.3 Å away from the site.", "n-type limit: −0.10 eV, counted from the conduction-band bottom into the gap, and so inside the band. Only with the Fermi level there would the S vacancy (2−) and the Si vacancy (4−) cost nothing. In a gap this wide, the error in that edge leaves it open whether n-type doping is hindered. This is in the growth that favours n-type doping most, with chemical potentials, counted from the elements at 0 K, of −0.15 eV for Si and −1.03 eV for S.", "In that growth, with the Fermi level at the conduction-band bottom, the formation energies, in the order in which the acceptors would pin it, are 0.19 eV for the S vacancy (2−), 0.39 eV for the Si vacancy (4−), 0.82 eV for the Si vacancy (3−, spin 1/2), 1.08 eV for Si on S (2−), 1.15 eV for interstitial S (2−), 0.65 eV for the S vacancy (−, spin 1/2), 2.25 eV for interstitial S (3−, spin 1/2), 1.26 eV for Si on S (−, spin 1/2) and 2.15 eV for interstitial S (−, spin 1/2). Where a defect costs more at a greater charge, by these energies it never takes that charge with the Fermi level in the gap. Around the S vacancy (2−), its 2 nearest Si (at first 2.14 Å away) move about 0.25 Å inwards.", "HSE06 often falls short in a gap this wide. DD-RSH-CAM, a hybrid whose exact exchange follows the crystal's screening in r²SCAN, puts the band edges 4.9 eV apart, by our DFT code and without spin–orbit coupling. With its edges in place of HSE06's, the same defects would give a p-type limit of 0.28 eV and an n-type limit of 0.23 eV. In our tests on four oxides and nitrides, published n-type limits lay within about 0.2 eV of DD-RSH-CAM's, and three p-type ones between the two hybrids'.", "A hole or an electron in a wide orbital that is made of a band's own states is taken to move with that band's edge from r²SCAN to HSE06. The formation energies above include that change, which is 0.19 eV for interstitial S (3−, spin 1/2).", "The remaining notes are on the crystal's structure and ground state.", "The crystal lies 22 meV per atom above another structure of this formula, one built by analogy with a form of GeS₂, in space group P2_1/c, whose strongest bonds, judged by their lengths, form layers."]}, "run_times": {"this_property": ["Our DFT code, r²SCAN single point (6 atoms, 75 k-points): 5 s on 4 vCPUs (AMD EPYC).", "Our DFT code, HSE06 single point with band energies (6 atoms, 75 k-points, bands at 2 k-points): 17 s on 16 vCPUs (AMD EPYC).", "Our DFT code, r²SCAN single point with band energies (6 atoms, 128 k-points, bands at 4 k-points): 5 s on 4 vCPUs (AMD EPYC).", "Our DFT code, r²SCAN DFPT Γ-point phonons, permittivity and Born charges with their ground state (6 atoms, 75 k-points, further k-points of its own for the field's response): 19 s on 4 vCPUs (AMD EPYC).", "pydefect, finite-size charge corrections, 34 runs: 2 to 4 s each on 4 vCPUs, summing to 79 s.", "Our DFT code, r²SCAN DFPT permittivity and Born charges with their ground state (6 atoms, 75 k-points, further k-points of its own for the field's response): 9 s on 4 vCPUs (AMD EPYC).", "Our DFT code, RPA@r²SCAN dielectric matrix at one q-point with its ground state (6 atoms, 4 k-points, 1,204 empty bands, 150 eV screening cutoff): 11 s on 16 vCPUs (AMD EPYC).", "Our DFT code, DD-RSH-CAM single point (6 atoms, 75 k-points): 11 s on 16 vCPUs (AMD EPYC).", "Our DFT code, DD-RSH-CAM's screened stand-in single point with band energies (6 atoms, 75 k-points, bands at 2 k-points): 20 s on 16 vCPUs (AMD EPYC).", "Its runs, timed or not, include those on the perfect crystal, and any on an element, but not those behind its hull of competing phases."]}}